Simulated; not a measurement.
{"formula": "Ca3Ni6GaB2", "space_group": "R-3m", "property": "barrier to an atom's migration", "of": {"atom": "Ni", "mechanism": "vacancy", "path": "the easiest"}, "method": {"name": "r²SCAN in a supercell, on paths from nudged elastic bands in the learned potential PET-MAD", "program": "The DFT code, with UPET 0.3.1 and ASE 3.30 for the paths", "known_error": ""}, "notes": ["The barrier is the least energy, above the lowest form of one isolated vacancy, at which the hops that were found join into an endless path. The energy to make the vacancy, its binding to other defects, and zero-point motion are left out.", "The supercell has 48 atoms and repeats every 9.2 Å, with the crystal's lattice held. The vacancy is neutral, since the crystal is a metal.", "The potential's own figures, the neighbours at the saddle and the size corrections come from structures that the learned potential PET-MAD relaxed and DFT didn't. The potential was trained on r²SCAN.", "Each energy has its own size correction, for the strain between the defect and its periodic copies, which the potential finds in a cell of 288 atoms.", "The search follows a limited number of forms and hops, and can miss a lower path.", "Fixed settings of the search for hops, unless a run says otherwise: BFGS relaxes the defect's forms to 0.015 eV/Å or for 150 steps, whichever comes first. Each hop is first relaxed halfway along, in up to 5 of the roomiest ways past the atoms in between. Only hops that may bear on a barrier, and a few more, get a band, by one of those ways. Another way gets one only if its middle lies below that band's top, so a lower way can be missed. A band starts with 5 to 9 images between its ends, and has springs of 1 eV/Å² and the improved tangent. FIRE moves it to 0.3 eV/Å or for 25 steps, and then, with its top image climbing and looser limits for the others, to 0.04 eV/Å or for 80 steps. A band that passes a resting place is split there. A top image that hasn't settled is then moved on its own, by BFGS. A hop is given up if its ends relax to other places, if over 0.12 eV/Å is left on its top image, or if an atom jumps over 2.2 Å between images. In a larger cell BFGS relaxes each form and saddle to 0.01 eV/Å or for 110 steps, with a saddle kept from moving along its unstable mode, or along its band if none is found. It counts as lost there if its fastest atom's distance to one of its 4 nearest neighbours changes by over 0.3 Å. Any band still running 120 minutes into the search is stopped, and so is any relaxation at 180 minutes.", "Fixed settings of the denser bands in PET-MAD: up to 12 hops that still have no saddle, and may decide the easiest path or the barrier that was asked for, get such bands from two starts, and keep the lower. Those have 7 to 35 images between their ends, whatever number the run has set, and springs of 5 eV/Å². FIRE moves them whole for up to 250 steps, and only then do their top images climb, by BFGS. They are given up 220 minutes into the search, and in this potential the search's other two limits on time are 180 minutes longer than usual.", "Fixed settings of DFT's correction of a hop: it takes up to 10 quasi-Newton steps, which start from the potential's force constants and move no atom over 0.2 Å. They end once the next is predicted to change the energy by under 0.02 eV, or 0.06 after the last that is allowed, and that change is added. A saddle whose first forces reach 0.15 eV/Å (rms) is also tested by a step off it, if any step is left."], "structure": {"cell": {"a": 5.208, "c": 20.917}, "sites": [["Ca", "3a", 0, 0, 0], ["Ca", "6c", 0, 0, 0.144], ["Ni", "18h", 0.1642, 0.8358, 0.3974], ["Ga", "3b", 0, 0, 0.5], ["B", "6c", 0, 0, 0.3306]], "relaxed_in": "r²SCAN", "starting_structure": "a guess, made by putting other elements into another crystal's structure, and relaxing or resizing it with learned potentials"}, "values": {"barrier_eV": 1.61, "path_crosses_the_crystal": "in the ab plane", "hops_calculated_in_DFT": [{"between": "two Ni sites", "length_Å": 2.57, "direction": "along a", "saddle_above_the_lowest_form_eV": 1.47}, {"between": "two Ni sites", "length_Å": 2.68, "direction": "along c", "saddle_above_the_lowest_form_eV": 1.61}], "neighbours_of_the_moving_atom": {"at_the_limiting_saddle": "2 B at 1.91 Å and 2 Ca at 2.57 to 2.82 Å", "nearest_other_atom_there": "Ni at 2.73 Å", "nearest_B_there_had_they_not_moved": "1.53 Å", "nearest_B_when_it_is_on_its_lattice_site": "2 at 1.99 to 2.04 Å"}, "size_correction_in_the_barrier_eV": -0.02, "by_the_learned_potential_alone": {"barrier_eV": 1.67, "energies_along_the_limiting_hop_without_size_correction_eV": [0.02, 0.51, 1.36, 1.69, 1.28, 0.42, 0.0], "limiting_hop_bows_by_Å": 0.3}}, "ground_state": {"method": "r²SCAN", "program": "dft", "energy_above_hull_meV_per_atom": 0, "magnetic_order": "none"}, "notes_on_the_results": {"notes": ["For the lowest vacancy, the limiting saddle and the other saddle, DFT's energy is that of a structure which the potential relaxed and DFT didn't, since DFT's forces on it were already small. Only hops between Ni's own sites were tried, though in an alloy a path through another element's may be lower.", "On the potential's vacancy and saddle, r²SCAN found forces of 0.06 eV/Å (rms), for which the change from relaxing, under 0.02 eV, was only estimated.", "Of 12 candidate hops, the potential has a finished band for 3. The search dropped 4 of the 12 beforehand, for lying over about 5 eV halfway or for sliding to another resting place. With no correction for the cell's size, it has the limiting hop's top at 1.69 eV. The lowest hop that this calculation left to the potential is one of 2.64 Å along a, with its top at 2.07 eV. Those with no finished band include one of 3.74 Å, whose roughly relaxed middle lies at 2.88 eV.", "No barrier is given for all three directions, since the search in the learned potential failed to reach the saddle of a hop that may decide the barrier, and a second search, in PET-OMat, gave no sound path either.", "In the supercell the potential has 1.69 eV for the saddle that limits its own easiest path, and on the same structures, with no atom moved, a second potential, PET-OMat, has 1.64 eV."]}, "run_times": {"this_property": ["The learned potential PET-MAD, relaxations and nudged elastic bands for a vacancy's hops, then single points of the smaller cell in PET-OMat (47 atoms, at least 3 paths, minima and saddles relaxed again with 287 atoms): 42 min on 16 vCPUs (AMD EPYC).", "The learned potential PET-MAD, finite-difference Hessian to precondition DFT's steps, 3 runs (47 atoms): 29 to 32 s each on 4 vCPUs (Intel Xeon), summing to 93 s.", "r²SCAN single point, 3 runs (47 atoms, 80 k-points): 52 to 58 s each on 16 vCPUs (AMD EPYC), summing to 2.7 min.", "Together these used 12 vCPU-hours."]}}